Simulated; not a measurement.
{"step": "CH3OH* → CH3O* + H*", "covered_by": "CO*, 10 in the cell, or 9.9 a nm²", "face": "Rh(111)", "about": "Part of a network of reactions for the thermal atomic layer deposition of Rh on itself. The slab was cut from the crystal at rev-vdW-DF2's lattice (a = 3.811 Å), and is 6.6 Å thick, with its lowest 50% of atoms held. In rev-vdW-DF2's tests of this slab with Cl, CO and an adatom, a finer k-mesh than the energies' moved an energy of adsorption by up to 0.01 eV (0.6%), a wider cell (where the site was the same) by 0.04 eV (2.1%), and more held layers by 0.06 eV (3.0%), where the percentages are of those energies' mean size. The clean slab has no moment in rev-vdW-DF2, but r²SCAN+rVV10 has a magnetic state that is 3 meV an atom lower, which isn't used.", "method": "Plane-wave PAW DFT in our DFT code. rev-vdW-DF2 made the structures and vibrations, from starts that learned potentials proposed, and r²SCAN+rVV10, optB88-vdW and RPBE are single points on those structures. optB88-vdW is close kin to rev-vdW-DF2, so their agreement shows little. RPBE has no dispersion, so it binds large fragments too weakly, to the slab and to each other. A star marks what is adsorbed. Energies are electronic, with no zero-point energy unless they say so. PET-MAD ran with D3 dispersion. The slab is Rh64, with its lowest 32 atoms held, in a cell of 1.01 nm² by 25 Å, with a dipole correction. Its k-mesh is 2×2 shifted for structures and 3×3 shifted for energies, which are extrapolated from a Gaussian smearing of 0.2 eV. Each energy had a search for lower electronic states. rev-vdW-DF2's also tested for a magnet, and the other methods have spin only where it found one. In a bond or a structure the slab's atoms are marked (s) and the layer's (l), and z is from the slab's highest atom under the layer alone. Atoms count as bonded within 1.22 times the sum of their covalent radii plus 0.1 Å, and hollows of different stacking aren't told apart. Wavenumbers are with the slab held still, so by the reduced mass the stretch of a bond to one of its atoms is too low, by up to about half where that atom is much the lighter. The layer is held still too, so the stretch of a heavy atom's bond to one of its light atoms can be several times too low. The layer's copies are spectators, and whatever the equation names is added to them. Every structure has that same count, which stay whole on the slab but are arranged anew, and its energy is taken against the layer alone, as its own search arranged it, which needn't be the lowest way. What is added can squeeze the spectators into the rest of a small cell, which can cost more than on a wide face at this coverage. Only a metal atom that is added, bare or in a complex, may bond to spectators, and not if one of its ligands is their like. Any other bond to one counts as another species, and so as another step. Whether such a layer would form, or last at a process's temperature, isn't tested here. Each reactant and product is at its lowest found, in a cell of its own with the whole layer.", "the_layer_alone_in_rev-vdW-DF2": {"copies_by_their_bonds": {"C to 3 Rh": 6, "C to 2 Rh": 2, "C to 1 Rh": 2}}, "search": "The learned potential PET-MAD began 18 scans and 40 guesses with the bonds half made, tried tops in 64 further arrangements of the spectators, and refined the lowest. DFT tried 3 of its lowest paths, and a lower one may exist. Moves between sites, of the spectators too, are taken to be faster than the step.", "known_errors": ["Against 15 barriers of small molecules on Ru, Rh, Ir and NiAl, derived from measurements (three are those of functionals that match molecular beams, one of them RPBE), the mean absolute error was 0.41 eV (46% of the mean size) in rev-vdW-DF2, 0.50 (55%) in r²SCAN+rVV10, 0.35 (39%) in optB88-vdW and 0.16 (18%) in RPBE. On average rev-vdW-DF2 put the 7 from the gas 0.56 eV (77%) too low, the 5 splittings on the surface 0.29 eV (31%) too low and the 3 recombinations 0.28 eV (22%) too high. In rev-vdW-DF2, 29 differences between them of over 0.2 eV (0.87 on average) were 58% off, and 86% had the right sign. So rev-vdW-DF2 missed our pass mark (0.2 eV and 25%, with differences under 50% off and 85% right in sign). RPBE met it. Trends between faces are barely tested. No measured case had a halogen, a precursor or a large ligand, or was on Mo or a silicide.", "That check is of clean faces. Among spectators only two values were checked, water's binding among O on Ru and CO's barrier to burning among O on Rh (with 0.44 of a layer, against the measured 0.5), and the mean absolute error was 0.18 eV (20% of the mean size) in rev-vdW-DF2, 0.33 (37%) in r²SCAN+rVV10, 0.18 (21%) in optB88-vdW and 0.27 (30%) in RPBE. These are too few for a pass.", "A lower arrangement may exist. A fragment that is no step's reactant has seldom had such a start.", "Of 161 random states and tops on covered faces, a search twice as long from another seed found one lower by over 0.1 eV for 29 (18%), by 1.12 eV at most, and only a higher one for 25. It found one for 1 of the 2 that had none.", "In 14 random cases with no spin in the narrower cells, VASP's r²SCAN+rVV10 gave the saddles' heights over their two ends within 0.008 eV of this program's on average (1.0% of their mean size), and 0.04 eV at worst."], "outcome": "The top is a saddle that was converged on DFT's forces, with a negative curvature along its mode. DFT relaxations from its two sides gave the structures before and after it. Those could stop at 0.05 eV/Å, so either may be a shelf and no true minimum.", "top_above_the_reactants_eV": {"covered": {"rev-vdW-DF2": 1.36, "r²SCAN+rVV10": 1.43, "optB88-vdW": 1.35, "RPBE": 1.48, "range": "0.13 eV, 9% of their mean size (0.08 eV without RPBE)"}, "clean": {"rev-vdW-DF2": 0.81, "r²SCAN+rVV10": 0.86, "optB88-vdW": 0.85, "RPBE": 0.93}}, "top_above_the_free_molecule_eV": {"covered": {"rev-vdW-DF2": 0.63, "r²SCAN+rVV10": 0.44, "optB88-vdW": 0.57, "RPBE": 1.92, "range": "1.48 eV, 166% of their mean size (0.19 eV without RPBE)", "signs": "agree"}, "clean": {"rev-vdW-DF2": 0.15, "r²SCAN+rVV10": 0.03, "optB88-vdW": 0.15, "RPBE": 0.91}}, "top_above_the_products_eV": {"covered": {"rev-vdW-DF2": 0.88, "r²SCAN+rVV10": 1.09, "optB88-vdW": 0.93, "RPBE": 0.87, "range": "0.22 eV, 23% of their mean size (0.21 eV without RPBE)"}, "clean": {"rev-vdW-DF2": 1.01, "r²SCAN+rVV10": 1.15, "optB88-vdW": 1.0, "RPBE": 0.89}}, "reaction_energy_eV": {"covered": {"rev-vdW-DF2": 0.48, "r²SCAN+rVV10": 0.34, "optB88-vdW": 0.42, "RPBE": 0.61, "range": "0.27 eV, 58% of their mean size (0.14 eV without RPBE)", "signs": "agree"}, "clean": {"rev-vdW-DF2": -0.2, "r²SCAN+rVV10": -0.3, "optB88-vdW": -0.15, "RPBE": 0.04}}, "rise_of_the_top_from_the_clean_face_eV": {"rev-vdW-DF2": 0.47, "r²SCAN+rVV10": 0.41, "optB88-vdW": 0.42, "RPBE": 1.02, "range": "0.61 eV, 105% of their mean size (0.06 eV without RPBE)", "signs": "agree"}, "rates": {"about": "By transition-state theory, at kT/h over the highest in free energy of the top and the two sides, with no tunnelling, diffusion or count of equivalent paths. Where two fragments meet, a constant is per site, and is to be multiplied by both coverages. The adsorbate's atoms vibrate harmonically on a rigid slab, with imaginary modes and those under 50 cm⁻¹ raised to that, which understates the entropy of what is loosely bound. They leave out the layer's own vibrations and the entropy of its arrangements.", "°C": [200, 300, 400], "forward": {"rev-vdW-DF2_zero_point_change_to_the_top_eV": -0.2, "rev-vdW-DF2_prefactor_over_the_top_at_300_°C_per_s": "3.3e+12", "log10_rate_constant_per_s": {"rev-vdW-DF2": [0.2, 2.4, 3.9], "r²SCAN+rVV10": [-0.6, 1.8, 3.4], "optB88-vdW": [0.3, 2.4, 4.0], "RPBE": [-1.1, 1.3, 3.0], "range": [1.4, 1.1, 1.0], "range_without_RPBE": [0.9, 0.6, 0.6]}}, "backward": {"rev-vdW-DF2_zero_point_change_to_the_top_eV": -0.06, "rev-vdW-DF2_prefactor_over_the_top_at_300_°C_per_s": "1.2e+13", "log10_rate_constant_per_s": {"rev-vdW-DF2": [4.3, 5.9, 7.0], "r²SCAN+rVV10": [2.0, 4.0, 5.4], "optB88-vdW": [3.7, 5.4, 6.6], "RPBE": [4.4, 6.0, 7.1], "range": [2.4, 2.0, 1.7], "range_without_RPBE": [2.3, 1.9, 1.6]}}, "from_the_gas": {"about": "Of an ideal gas that is trapped at every collision, and then either leaves or takes this step, on 15 sites a nm². It assumes a free way to where the path begins, which may be a ready hole in the layer, so the real chance may be orders of magnitude lower.", "collisions_per_site_and_s_at_10_Pa": [14000.0, 13000.0, 12000.0], "log10_chance_per_collision_if_the_way_in_is_free": {"rev-vdW-DF2": [-9.9, -8.8, -8.1], "r²SCAN+rVV10": [-7.9, -7.2, -6.7], "optB88-vdW": [-9.3, -8.4, -7.7], "RPBE": [-23.7, -20.2, -17.8], "range": [15.8, 13.0, 11.1], "range_without_RPBE": [2.0, 1.6, 1.4]}}}, "in_rev-vdW-DF2": {"apart": {"CH3OH*": "O to 1 Rh", "CH3O*": "O to 3 Rh", "H*": "H to 3 Rh"}, "along_the_path": {"before": {"eV_against_the_top_on_the_structures_mesh": -0.92, "parting_O5–H6_Å": 0.98, "bonded": "no bond to the slab"}, "top": {"eV_against_the_top_on_the_structures_mesh": 0.0, "parting_O5–H6_Å": 1.46, "bonded": "O to 2 Rh; H to 1 Rh"}, "after": {"eV_against_the_top_on_the_structures_mesh": -0.7, "parting_O5–H6_Å": 3.01, "bonded": "O to 3 Rh; H to 1 Rh"}}, "at_the_top": {"bonds_to_the_slab_Å": {"O5–Rh(s)": [2.18, 2.18], "H6–Rh(s)": [1.68]}, "own_bonds_Å": {"C1–H2": 1.1, "C1–H3": 1.1, "C1–H4": 1.1, "C1–O5": 1.44}, "bader_charge_e": -0.1, "bader_charges_e": {"C1": 0.41, "H2": 0.06, "H3": 0.08, "H4": 0.08, "O5": -0.92, "H6": 0.2}, "work_function_eV": {"the_layer_alone": 7.07, "with_it": 6.52}, "wavenumbers_cm-1": "803i 172 173 198 202 302 347 637 906 1105 1109 1201 1393 1421 1426 2957 3042 3049", "to_the_nearest_spectators_Å": ["H4–O(l) 2.26", "H3–O(l) 2.27", "H2–O(l) 2.40"], "structure_Å": "C1 0.00 0.00 2.99; H2 -0.95 0.56 3.00; H3 0.79 0.58 3.50; H4 -0.13 -0.97 3.48; O5 0.42 -0.24 1.63; H6 1.64 -0.94 1.24; Rh(s) -0.34 -1.34 -0.09; Rh(s) 0.99 0.97 -0.09; Rh(s) 2.34 -1.35 -0.23; O(l) -0.38 -2.99 2.50; O(l) 2.40 1.83 2.50; O(l) -2.97 1.72 2.44"}}, "notes": ["In RPBE the reactant lies above the free molecule at this structure, so barriers and rates from that state mean little there."], "run_times": ["a search for a fragment's layers with the learned potential PET-MAD (104 atoms): 1,546 s on 16 vCPUs (AMD EPYC).", "anneals by molecular dynamics, and relaxations with a learned potential, and not DFT (84 atoms): 80 s on one shared H100.", "relaxations with a learned potential, and not DFT (84 atoms): 2 s on one shared H100.", "rev-vdW-DF2 relaxation of a slab in our DFT code, 4 runs (84 atoms): 51 to 101 s each on 16 vCPUs (AMD EPYC).", "rev-vdW-DF2 single point on a slab in our DFT code, with a search for lower electronic states, 3 runs (84 to 90 atoms): 80 to 1,244 s each on 16 vCPUs (AMD EPYC, Intel Xeon).", "a search for a fragment's poses with the learned potential PET-MAD (70 atoms): 238 s on 16 vCPUs (AMD EPYC).", "a search for a step's saddles with the learned potential PET-MAD, 2 runs (70 to 90 atoms): 718 to 1,768 s each on 16 vCPUs (AMD EPYC, Intel Xeon).", "a search for a fragment's poses among spectators with the learned potential PET-MAD (90 atoms): 480 s on 16 vCPUs (AMD EPYC).", "rev-vdW-DF2 search for a saddle and its ends in our DFT code, with the learned potential PET-MAD choosing the steps (90 atoms): 1,661 s on 16 vCPUs (AMD EPYC).", "r²SCAN+rVV10 single point on a slab in our DFT code, with a search for lower electronic states, 2 runs (84 to 90 atoms): 171 to 423 s each on 16 vCPUs (AMD EPYC, Intel Xeon).", "optB88-vdW single point on a slab in our DFT code, with a search for lower electronic states, 2 runs (84 to 90 atoms): 48 to 184 s each on 16 vCPUs (AMD EPYC, Intel Xeon).", "RPBE single point on a slab in our DFT code, with a search for lower electronic states, 2 runs (84 to 90 atoms): 43 to 166 s each on 16 vCPUs (AMD EPYC, Intel Xeon).", "rev-vdW-DF2 force constants of an adsorbate by finite differences in our DFT code (90 atoms): 1,600 s on 16 vCPUs (Intel Xeon)."]}